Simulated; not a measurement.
{"formula": "NiCr5S8", "space_group": "P2/m", "property": "magnetic moments under pressure", "method": {"name": "r²SCAN, from cells of slightly less and more volume with the shape and atoms relaxed, at 0 K", "program": "dft", "known_error": "In our tests of r²SCAN on three strongly magnetic metals, the net moment's fall with pressure was within 12% of the measured one in two of them, but three times too small in YFe₂, and in 29 crystals whose d ln m/d ln V was 1 or more, another meta-GGA found no magnetic order in half, and typically differed by a factor of two in the rest."}, "notes": ["r²SCAN can give V, Cr or Mn moments that are too large, or that the real metal lacks, and may then make it far too soft. In one test, on ten metals in which a third or more of the atoms were of those elements and had at least 1 μB, three bulk moduli were 24 to 43% below the measured ones, and the rest within 18%.", "The remaining notes are on the crystal's structure and ground state.", "Without a U, r²SCAN can turn an insulating sulfide or selenide with moments into a metal, as r²SCAN did GaV₄S₈ in our tests, though most such metals had no gap in HSE06 either.", "r²SCAN can give a metal moments that are too large, or that the real one lacks, and can choose the wrong order.", "r²SCAN's large moments on Cr made several metals' volumes over 5% too large in our tests."], "caution": "The crystal's structure or ground state is in some doubt; see the notes after the results.", "structure": {"cell": {"a": 6.036, "b": 3.454, "c": 11.192, "beta": 91.24}, "sites": [["Ni", "1a", 0, 0, 0], ["Cr", "1h", 0.5, 0.5, 0.5], ["Cr", "2m", 0.0144, 0, 0.7429], ["Cr", "2n", 0.4855, 0.5, 0.77], ["S", "2m", 0.3227, 0, 0.8782], ["S", "2m", 0.3449, 0, 0.3659], ["S", "2n", 0.1565, 0.5, 0.1309], ["S", "2n", 0.1769, 0.5, 0.6296]], "relaxed_in": "r²SCAN", "starting_structure": "a calculated one from the Materials Project"}, "values": {"log_moment_slope_with_log_volume": 0.51, "hydrostatic_bulk_modulus_GPa": 81.5}, "ground_state": {"method": "r²SCAN", "program": "dft", "energy_above_hull_meV_per_atom": 13, "magnetic_order": "ferrimagnetic", "kind_of_order_is_decided_in_this_method": false}, "notes_on_the_results": {"notes": ["With 2% less and more volume (steps of 0.02 in ln V), and the shape and atoms relaxed, in the same magnetic order, the pressure changes by +1.70 and −1.55 GPa, which is a bulk modulus of 81.5 GPa. Each 1% of volume changes a by 0.30%, b by 0.28% and c by 0.41%, and the angles too.", "The integral of the spin density's size, which is 1.33 μB per atom, changes by −1.03% when squeezed and by +1.01% when stretched, so d ln m/d ln V is 0.51. The net moment doesn't change.", "The remaining notes are on the crystal's structure and ground state.", "The magnetic order is undecided, since the lowest states are too close to rank with confidence."]}, "run_times": {"this_property": ["r²SCAN relaxation in a fixed cell, 7 runs (14 atoms, 360 k-points, spin-polarised): from 36 s (2 steps) to 71 s (4 steps) on 16 vCPUs (AMD EPYC), summing to 6.5 min."]}}